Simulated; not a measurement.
{"formula": "La2MnC4", "space_group": "Ibam", "property": "magnetic ground state among collinear orders", "method": {"name": "r²SCAN", "program": "dft", "known_error": "On metals of V to Ni other than oxides and halides in our tests, it told rightly whether a magnet has a net moment or is an antiferromagnet in 82 of 96, made strong magnets' net moments 14% too large on average, and gave moments to 13 of 22 that have no magnetic order. Its competing phases and elements may have used any of our builds. Put on one zero, their energies agreed within 0.13 meV per atom in nine of ten, but about one magnetic run in fifty ended in another state."}, "notes": ["The moments are spins alone, and a site's is that within a sphere whose radius is about 0.4 of its atom's shortest bond.", "Plain r²SCAN's moments in the antiferromagnetic metals that we tested were about right where the measured ones are large, but 1 to 2 μB too high where those are about 2 μB or less. Plain r²SCAN also gives moments, small or large, to many metals that have no magnetic order."], "caution": "Some of these results are doubtful; see the notes after them.", "values": {"magnetic_order": "antiferromagnetic", "kind_of_order_is_decided_in_this_method": true, "net_moment_μB_per_formula_unit": 0.0, "site_moments_μB": {"Mn": [2.87, -2.87]}, "list_of_orders": [{"order": "the ground state's order (spins opposed in all of the Mn–Mn pairs at 2.72 Å and all at 6.51 Å)", "energy_meV_per_magnetic_atom": -151}, {"order": "spins opposed in all of the Mn–Mn pairs at 2.72 Å and none at 6.51 Å", "energy_meV_per_magnetic_atom": -133}, {"order": "spins opposed in all of the Mn–Mn pairs at 2.72 Å and half at 6.51 Å", "energy_meV_per_magnetic_atom": -130}, {"order": "spins opposed in half of the Mn–Mn pairs at 2.72 Å and half at 6.51 Å", "energy_meV_per_magnetic_atom": -88}, {"order": "parallel spins", "energy_meV_per_magnetic_atom": 0}]}, "structure": {"cell": {"a": 7.779, "b": 10.439, "c": 5.432}, "sites": [["La", "8j", 0.1624, 0.3539, 0], ["Mn", "4a", 0, 0, 0.25], ["C", "8j", 0.1698, 0.0808, 0], ["C", "8j", 0.1644, 0.6179, 0]], "relaxed_in": "r²SCAN", "starting_structure": "a calculated one from the Open Quantum Materials Database"}, "ground_state": {"method": "r²SCAN", "program": "dft", "energy_above_hull_meV_per_atom": 66}, "notes_on_the_results": {"notes": ["By their coarse meshes of k-points, the list's energies can be several meV off.", "Spins are opposed in all of the Mn–Mn pairs at 2.72 Å. The spins form alternating (011) layers, 2.4 Å apart.", "This is the lowest state found from 20 collinear starts. The list's distances and energies, per Mn, are from rougher runs with fewer k-points, on one structure close to the final one. With the two compared states relaxed and with the full k-points, this state lies 145 meV per Mn below parallel spins. The list leaves out further states, from −61 up."]}}